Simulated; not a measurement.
{"formula": "Mg2TiO4", "space_group": "P4_122", "property": "electric field gradients and quadrupole couplings", "method": {"name": "r²SCAN", "program": "dft", "known_error": "In our tests on 74 crystals, 83 quadrupole couplings of various elements lay typically 10% from the measured ones, and within 25% four times in five, though small ones can be far off."}, "notes": ["The gradients are for atoms at rest. Vzz is the tensor's principal value of largest size. A coupling is the size of eQVzz/h, for the isotope's tabulated quadrupole moment Q (Stone, IAEA, INDC(NDS)-0833, 2021). A site's number counts its element's sites in the structure's order.", "The remaining notes are on the crystal's structure and ground state.", "In a wide-gap oxide of Ti, V, Nb, Ta, Mo or W, the gap in r²SCAN is typically 0 to 15% below the measured edge of absorption, by our tests."], "values": {"sites": {"Mg1": {"Vzz_1e21_V_per_m2": -0.48, "asymmetry": 0.24, "isotope": "25Mg", "quadrupole_coupling_size_MHz": 2.32, "highest_NQR_line_MHz": 0.687}, "Mg2": {"Vzz_1e21_V_per_m2": 0.175, "asymmetry": 0.8, "isotope": "25Mg", "quadrupole_coupling_size_MHz": 0.843, "highest_NQR_line_MHz": 0.231}, "Ti": {"Vzz_1e21_V_per_m2": -1.34, "asymmetry": 0.24, "Vzz_axis": "at 53° to its shortest bond (to O)", "isotope": "49Ti", "quadrupole_coupling_size_MHz": 7.99, "highest_NQR_line_MHz": 1.7}, "O1": {"Vzz_1e21_V_per_m2": 0.73, "asymmetry": 0.61, "isotope": "17O", "quadrupole_coupling_size_MHz": 0.454, "highest_NQR_line_MHz": 0.128}, "O2": {"Vzz_1e21_V_per_m2": -0.96, "asymmetry": 0.6, "isotope": "17O", "quadrupole_coupling_size_MHz": 0.597, "highest_NQR_line_MHz": 0.169}}}, "structure": {"cell": {"a": 5.978, "c": 8.395}, "sites": [["Mg", "4a", 0, 0.2484, 0], ["Mg", "4c", 0.2521, 0.2521, 0.375], ["Ti", "4b", 0.5, 0.2365, 0], ["O", "8d", 0.0265, 0.2627, 0.7523], ["O", "8d", 0.2607, 0.4831, 0.9834]], "relaxed_in": "r²SCAN", "starting_structure": "a calculated one from the Materials Cloud three-dimensional crystals database, as copied in the data set Massive Atomic Diversity"}, "ground_state": {"method": "r²SCAN", "program": "dft", "energy_above_hull_meV_per_atom": 5, "magnetic_order": "none"}, "run_times": {"this_property": ["r²SCAN single point with electric field gradients (28 atoms, 150 k-points): 25 s on 4 vCPUs (AMD EPYC)."]}}